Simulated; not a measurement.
{"formula": "La2Au4GaSi3", "space_group": "P-4m2", "property": "Mössbauer parameters", "of": {"nucleus": "197Au"}, "method": {"name": "r²SCAN", "program": "dft", "known_error": "Those of linear gold(I) were 11 to 38% too small, and those of square-planar gold(III) up to 1.9 mm/s off, most of all where the measured one is near zero."}, "notes": ["Spin–orbit coupling is left out, which can move the gradients at and beside Au. In our tests it moved some heavy elements' by next to nothing, and Bi's in Bi₂Se₃ by over half.", "The line was fitted to shifts from −1.47 to +2.45 mm/s, so one outside that range may be further off."], "values": {"sites": {"Au1": {"isomer_shift_mm_per_s": null, "quadrupole_splitting_mm_per_s": -1.77, "Vzz_1e21_V_per_m2": -16.6, "asymmetry": 0, "Vzz_axis": "along c"}, "Au2": {"isomer_shift_mm_per_s": null, "quadrupole_splitting_mm_per_s": -1.73, "Vzz_1e21_V_per_m2": -16.3, "asymmetry": 0, "Vzz_axis": "along c"}, "Au3": {"isomer_shift_mm_per_s": null, "quadrupole_splitting_mm_per_s": -0.48, "Vzz_1e21_V_per_m2": -4.48, "asymmetry": 0.24, "Vzz_axis": "along c (towards a neighbouring Si)"}}}, "structure": {"cell": {"a": 4.381, "c": 10.375}, "sites": [["La", "2g", 0, 0.5, 0.2477], ["Au", "1a", 0, 0, 0], ["Au", "1b", 0.5, 0.5, 0], ["Au", "2g", 0, 0.5, 0.6306], ["Ga", "1c", 0.5, 0.5, 0.5], ["Si", "1d", 0, 0, 0.5], ["Si", "2g", 0, 0.5, 0.8682]], "relaxed_in": "r²SCAN", "starting_structure": "a calculated one from the Alexandria database"}, "ground_state": {"method": "r²SCAN", "program": "dft", "energy_above_hull_meV_per_atom": 0, "magnetic_order": "none"}, "notes_on_the_results": {"notes": ["The parameters are for atoms at rest. Velocities are for the γ ray of 77.3 keV. The splitting has the sign of eQVzz, for the ground level's tabulated quadrupole moment Q of +547 mb (Stone, IAEA, INDC(NDS)-0833, 2021). A site's number counts its element's sites in the structure's order.", "At Au1 the isomer shift comes out as +2.65 mm/s.", "At Au2 the isomer shift comes out as +2.65 mm/s.", "At Au3 the isomer shift comes out as +4.29 mm/s.", "By Löwdin's projections in the DFT code, Au1's d orbitals hold 9.56 electrons, and dxy + dx²−y² − (dxz + dyz)/2 − dz² is +0.03, with z along the axis of Vzz; Au2's d orbitals hold 9.56 electrons, and dxy + dx²−y² − (dxz + dyz)/2 − dz² is +0.03, with z along the axis of Vzz; Au3's d orbitals hold 9.48 electrons, and dxy + dx²−y² − (dxz + dyz)/2 − dz² is +0.01, with z along the axis of Vzz. These counts move charge from anions to cations, so they compare only between sites with like neighbours, and to about 0.03 electron. A positive imbalance makes Vzz more positive, but uneven p orbitals, which aren't counted, often outweigh it.", "The isomer shift is against a source in Pt, from the density at the nucleus by a straight line that is fitted to the measured shifts of 12 sites. It misses those by nearly a fifth of their range, so the shift isn't given as a value."]}, "run_times": {"this_property": ["r²SCAN single point with electric field gradients (10 atoms, 1,960 k-points): 1.7 min on 4 vCPUs (Intel Xeon).", "r²SCAN single point with electric field gradients on a coarser k-mesh as a check (10 atoms, 968 k-points): 61 s on 4 vCPUs (Intel Xeon).", "r²SCAN single point (10 atoms, 432 k-points): 42 s on 4 vCPUs (AMD EPYC).", "Together these used 14 vCPU-minutes."]}}